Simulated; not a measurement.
{"formula": "C2H3KN8O2", "space_group": "P-1", "property": "electric field gradients and quadrupole couplings", "method": {"name": "r²SCAN+rVV10", "program": "dft", "known_error": "In our tests on 74 crystals, 83 quadrupole couplings of various elements lay typically 10% from the measured ones, and within 25% four times in five, though small ones can be far off."}, "notes": ["The gradients are for atoms at rest. Vzz is the tensor's principal value of largest size. A coupling is the size of eQVzz/h, for the isotope's tabulated quadrupole moment Q (Stone, IAEA, INDC(NDS)-0833, 2021). A site's number counts its element's sites in the structure's order.", "Our tests had no ²H, and no ¹⁴N in a molecule. Where water or a CH₃, NH₃ or NH₄ group turns, a measured coupling is an average, and can be far smaller.", "The remaining notes are on the crystal's structure and ground state.", "The gap in r²SCAN+rVV10 is typically 20 to 30% too narrow, by our tests."], "caution": "Some of these results are doubtful; see the notes after them.", "values": {"sites": {"K": {"Vzz_1e21_V_per_m2": 0.78, "asymmetry": 0.67, "isotope": "39K", "quadrupole_coupling_size_MHz": 1.13, "highest_NQR_line_MHz": 0.606}, "C1": {"Vzz_1e21_V_per_m2": -1.02, "asymmetry": 0.13}, "C2": {"Vzz_1e21_V_per_m2": 2.16, "asymmetry": 0.17}, "O1": {"Vzz_1e21_V_per_m2": 21.8, "asymmetry": 0.82, "isotope": "17O", "quadrupole_coupling_size_MHz": 13.5, "highest_NQR_line_MHz": 3.67}, "O2": {"Vzz_1e21_V_per_m2": 21.9, "asymmetry": 0.83, "isotope": "17O", "quadrupole_coupling_size_MHz": 13.5, "highest_NQR_line_MHz": 3.68}, "N1": {"Vzz_1e21_V_per_m2": -5.47, "asymmetry": 0.69, "Vzz_axis": "at 89° to the line to its nearest atom, an H", "isotope": "14N", "quadrupole_coupling_size_MHz": 2.7, "highest_NQR_line_MHz": 2.49}, "N2": {"Vzz_1e21_V_per_m2": -6.77, "asymmetry": 0.86, "Vzz_axis": "at 42° to its shortest bond (to C)", "isotope": "14N", "quadrupole_coupling_size_MHz": 3.35, "highest_NQR_line_MHz": 3.23}, "N3": {"Vzz_1e21_V_per_m2": -7.36, "asymmetry": 0.76, "Vzz_axis": "at 42° to its shortest bond (to C)", "isotope": "14N", "quadrupole_coupling_size_MHz": 3.64, "highest_NQR_line_MHz": 3.42}, "N4": {"Vzz_1e21_V_per_m2": -7.12, "asymmetry": 0.67, "Vzz_axis": "at 88° to the line to its nearest atom, an H", "isotope": "14N", "quadrupole_coupling_size_MHz": 3.52, "highest_NQR_line_MHz": 3.23}, "N5": {"Vzz_1e21_V_per_m2": -8.33, "asymmetry": 0.66, "Vzz_axis": "at 52° to its shortest bond (to N)", "isotope": "14N", "quadrupole_coupling_size_MHz": 4.12, "highest_NQR_line_MHz": 3.76}, "N6": {"Vzz_1e21_V_per_m2": 9.77, "asymmetry": 0.38, "Vzz_axis": "at 19° to its shortest bond (to N)", "isotope": "14N", "quadrupole_coupling_size_MHz": 4.83, "highest_NQR_line_MHz": 4.08}, "N7": {"Vzz_1e21_V_per_m2": -8.64, "asymmetry": 0.57, "Vzz_axis": "at 52° to its shortest bond (to N)", "isotope": "14N", "quadrupole_coupling_size_MHz": 4.27, "highest_NQR_line_MHz": 3.81}, "N8": {"Vzz_1e21_V_per_m2": 1.3, "asymmetry": 0.46, "Vzz_axis": "towards a neighbouring O", "isotope": "14N", "quadrupole_coupling_size_MHz": 0.643, "highest_NQR_line_MHz": 0.556}, "H1": {"Vzz_1e21_V_per_m2": 3.51, "asymmetry": 0.12, "isotope": "2H", "quadrupole_coupling_size_MHz": 0.242, "highest_NQR_line_MHz": 0.189}, "H2": {"Vzz_1e21_V_per_m2": 2.21, "asymmetry": 0.27, "isotope": "2H", "quadrupole_coupling_size_MHz": 0.153, "highest_NQR_line_MHz": 0.125}, "H3": {"Vzz_1e21_V_per_m2": 3.16, "asymmetry": 0.16, "isotope": "2H", "quadrupole_coupling_size_MHz": 0.218, "highest_NQR_line_MHz": 0.172}}}, "structure": {"cell": {"a": 4.584, "b": 6.789, "c": 11.375, "alpha": 83.32, "beta": 86.68, "gamma": 74.77}, "sites": [["K", "2i", 0.0827, 0.2133, 0.1132], ["C", "2i", 0.411, 0.7886, 0.5309], ["C", "2i", 0.4933, 0.2531, 0.6771], ["O", "2i", 0.2426, 0.3794, 0.8863], ["O", "2i", 0.3624, 0.8191, 0.0261], ["N", "2i", 0.2197, 0.3715, 0.6593], ["N", "2i", 0.2294, 0.8797, 0.616], ["N", "2i", 0.3312, 0.3339, 0.4262], ["N", "2i", 0.3304, 0.8239, 0.4141], ["N", "2i", 0.3581, 0.3183, 0.3092], ["N", "2i", 0.364, 0.8109, 0.2178], ["N", "2i", 0.3823, 0.808, 0.7156], ["N", "2i", 0.4981, 0.2544, 0.8805], ["H", "2i", 0.0889, 0.4284, 0.7281], ["H", "2i", 0.1218, 0.9282, 0.3951], ["H", "2i", 0.1439, 0.4061, 0.5751]], "relaxed_in": "r²SCAN+rVV10", "starting_structure": "a measured one from the Crystallography Open Database"}, "ground_state": {"method": "r²SCAN+rVV10", "program": "dft", "energy_above_hull_meV_per_atom": 365, "magnetic_order": "none"}, "notes_on_the_results": {"notes": ["By Löwdin's projections, N5's p orbital along the axis of Vzz holds 1.48 electrons, and the two across it 1.09 each on average; N6's p orbital along the axis of Vzz holds 0.98 electrons, and the two across it 1.46 each on average; N7's p orbital along the axis of Vzz holds 1.49 electrons, and the two across it 1.08 each on average. These counts move charge from anions to cations, so they compare only between sites with like neighbours, and to about 0.03 electron. In our tests such counts followed large changes of a gradient, but not always those of about 10%.", "Where the asymmetry is near 1, Vzz's sign and axis say little.", "The remaining notes are on the crystal's structure and ground state.", "Its volume ends 5% smaller than in the measured structure from which it began."]}, "run_times": {"this_property": ["r²SCAN+rVV10 single point with electric field gradients (32 atoms, 128 k-points): 15 s on 16 vCPUs (AMD EPYC).", "r²SCAN+rVV10 single point (32 atoms, 128 k-points): 23 s on 16 vCPUs (AMD EPYC).", "Together these used 10 vCPU-minutes."]}}